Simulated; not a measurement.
{"formula": "NaCuTiS3", "space_group": "Pnma", "property": "relaxed structure and formation energy", "method": {"name": "r²SCAN", "program": "dft", "known_error": "On compounds other than oxides and halides in our tests, it missed measured formation enthalpies by 0.06 eV per atom and volumes by 1.6% on average. Its competing phases and elements may have used any of our builds. Put on one zero, their energies agreed within 0.13 meV per atom in nine of ten, but about one magnetic run in fifty ended in another state."}, "notes": ["A learned potential took the relaxation's first steps, and DFT finished it. No distortion of lower symmetry was looked for, except any that an order of spins or orbitals brings, so the crystal may be unstable against one.", "The hull is built from a list of measured and predicted phases of these elements, in the same method. Most of those were relaxed by a learned potential and then loosely by DFT, which in a few left the potential's cell as it was.", "In our tests the cohesive energies of 22 transition metals missed by 0.4 eV per atom on average, and a compound carries its elements' errors in proportion.", "A label such as S1 counts that element's sites, in the structure's order.", "The formation energy is relative to bcc Na, fcc Cu, ω-Ti (lower in r²SCAN than its usual form) and orthorhombic S₈.", "Our list of phases has no other structure of this formula, so none was compared.", "r²SCAN puts Cu's and Ag's filled d levels too high, so such a compound's gap is typically 0.6 to 1.1 eV too narrow, and can close."], "caution": "Some of these results are doubtful; see the notes after them.", "structure": {"cell": {"a": 12.886, "b": 3.572, "c": 9.587}, "sites": [["Na", "4c", 0.234, 0.25, 0.0421], ["Cu", "4c", 0.4885, 0.25, 0.5947], ["Ti", "4c", 0.0116, 0.25, 0.3258], ["S", "4c", 0.0948, 0.25, 0.5653], ["S", "4c", 0.3665, 0.25, 0.761], ["S", "4c", 0.401, 0.25, 0.3728]], "relaxed_in": "r²SCAN", "before_relaxation": {"source": "a calculated one from the Materials Project", "space_group": "Pnma", "cell": {"a": 12.831, "b": 3.57, "c": 9.579}, "sites": [["Na", "4c", 0.2328, 0.25, 0.0418], ["Cu", "4c", 0.4879, 0.25, 0.5948], ["Ti", "4c", 0.0118, 0.25, 0.3262], ["S", "4c", 0.0953, 0.25, 0.5655], ["S", "4c", 0.3655, 0.25, 0.7611], ["S", "4c", 0.4009, 0.25, 0.3729]]}}, "values": {"formation_energy_eV_per_atom": -1.245, "energy_above_hull_meV_per_atom": 0, "cohesive_energy_eV_per_atom": 4.33, "band_gap_eV": 0.29, "gap_is_direct": true, "least_direct_gap_eV": 0.29, "density_g_per_cm3": 3.47, "volume_Å3_per_atom": 18.38, "magnetic_order": "none", "dimensions_of_bonding": 3, "is_polar": false, "nearest_neighbours_Å": {"Cu–S": 2.24, "Ti–S": 2.38, "Na–S": 2.85}, "neighbours": {"Na": "7 S at 2.85 to 3.19 Å", "Cu": "4 S (1 at 2.24, 2 at 2.31 and 1 at 2.41 Å), 2 Cu at 2.56 Å and 2 Ti at 2.85 Å [CuS₄ tetrahedron, angles 102 to 114°]", "Ti": "6 S at 2.38 to 2.53 Å and 2 Cu at 2.85 Å [TiS₆ octahedron, angles 82 to 100°]", "S1": "3 Ti (2 at 2.48 and 1 at 2.53 Å) and 2 Na at 2.85 Å", "S2": "1 Cu at 2.24 Å, 2 Ti at 2.46 Å and 3 Na (2 at 3.04 and 1 at 3.19 Å)", "S3": "3 Cu (2 at 2.31 and 1 at 2.41 Å), 1 Ti at 2.38 Å and 2 Na at 2.97 Å"}, "shortest_distances_of_other_pairs_Å": {"Na–Cu": 3.41, "Na–Na": 3.57, "Ti–Ti": 3.57, "Na–Ti": 3.79}, "lowest_mixture_of_other_formulas": [{"formula": "NaCu3TiS4", "space_group": "P-43m", "share_of_atoms": 0.429, "formation_energy_eV_per_atom": -0.94, "structure_is_from": "OQMD"}, {"formula": "Na2TiS3", "space_group": "C2/m", "share_of_atoms": 0.286, "formation_energy_eV_per_atom": -1.505, "structure_is_by_analogy": true}, {"formula": "NaTi3S6", "space_group": "R-3", "share_of_atoms": 0.238, "formation_energy_eV_per_atom": -1.58, "structure_is_by_analogy": true}, {"formula": "CuS", "space_group": "R-3m", "share_of_atoms": 0.048, "formation_energy_eV_per_atom": -0.293, "structure_is_from": "our own calculations"}], "energy_above_that_mixture_meV_per_atom": -22}, "notes_on_the_results": {"notes": ["With a gap as narrow as this crystal's, r²SCAN can put the wrong valley lowest, as it does in Ge.", "Through its 7 S, Na shares faces with 2 Na, edges with 3 Cu and 4 Ti, and corners with 4 Na, 3 Cu and 6 Ti. Through its 4 S, Cu shares edges with 3 Na, 2 Cu and 2 Ti, and corners with 3 Na, 2 Cu (Cu–S–Cu 102°) and 1 Ti. Through its 6 S, Ti shares edges with 4 Na, 2 Cu and 4 Ti, and corners with 6 Na and 1 Cu.", "The CuS in the mixture lies 8 meV per atom below a measured form, which is in space group P6_3/mmc (COD 9009723).", "The relaxed crystal is itself among the listed phases, one from the Materials Project, and the Materials Project or the COD lists a sample in its space group.", "No moments survive from a start with parallel spins.", "The band gap is direct, at Γ. The conduction bands are as low at the zone-boundary point k = (0, 0, 0.5), to within 0.01 eV. Here k is in the reciprocal axes of the conventional cell."]}, "run_times": {"relaxation_and_ground_state": ["The learned potential PET-MAD, first guess at the structure, which DFT may not use (24 atoms): 13 s on 4 vCPUs (AMD EPYC).", "r²SCAN single point, 3 runs (24 atoms): from 16 s (36 k-points, light settings) to 30 s (36 k-points, spin-polarised, light settings) on 4 vCPUs (AMD EPYC), summing to 74 s.", "r²SCAN single point, 2 runs (24 atoms, 96 k-points): 11 to 12 s each on 16 vCPUs (AMD EPYC).", "r²SCAN relaxation (24 atoms, 48 k-points, 6 steps): 16 s on 16 vCPUs (AMD EPYC).", "r²SCAN single point with band energies, 2 runs (24 atoms, 60 k-points): 13 s (bands at 11 k-points) and 16 s (bands at 75 k-points) on 16 vCPUs (AMD EPYC).", "Together these used 24 vCPU-minutes."]}}